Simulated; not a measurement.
{"formula": "LaTa7O19", "space_group": "P-6c2", "property": "electronic permittivity and Born charges", "method": {"name": "HSE06 perturbation theory, with the ions held, on the structure from r²SCAN", "program": "dft", "known_error": "In our tests of HSE06 on 19 crystals without moments, the electronic permittivity was typically 2% from the measured one, and at worst 35% too low."}, "notes": ["The indices and the reflectance, at normal incidence, hold well below the gap and above the vibrations, and the polarisability is by Clausius and Mossotti's relation. A single permittivity is a mean over directions, and the single index and the reflectance follow from the mean electronic permittivity. The principal indices are listed lowest first, and the birefringence is their spread.", "Tensors have x along a and y in the plane of a and b, and a Born tensor is that of the atom at its site's listed position, with a row for each direction of the field. An element's sites are numbered in the structure's order.", "The structure's stability wasn't tested in HSE06.", "The values leave out spin–orbit coupling.", "The remaining notes are on the crystal's structure and ground state.", "In a wide-gap oxide of Ti, V, Nb, Ta, Mo or W, the gap in r²SCAN is typically 0 to 15% below the measured edge of absorption, by our tests.", "With spin–orbit coupling a gap in r²SCAN is usually too narrow, so it needn't be nearer the real one than the gap without."], "caution": "The crystal's structure or ground state is in some doubt; see the notes after the results.", "structure": {"cell": {"a": 6.243, "c": 20.03}, "sites": [["La", "2a", 0, 0, 0], ["Ta", "2c", "1/3", "2/3", 0], ["Ta", "12l", 0.0265, 0.3351, 0.1563], ["O", "4g", 0, 0, 0.1327], ["O", "4h", "1/3", "2/3", 0.1681], ["O", "6k", 0.0425, 0.2905, 0.25], ["O", "12l", 0.0977, 0.3888, 0.0575], ["O", "12l", 0.4206, 0.0877, 0.6538]], "relaxed_in": "r²SCAN", "starting_structure": "a calculated one from the Materials Project"}, "values": {"electronic_permittivity": 4.71, "refractive_index": 2.17, "principal_refractive_indices": [2.148, 2.148, 2.213], "birefringence": 0.064, "reflectance_below_the_gap": 0.136, "electronic_polarisability_Å3_per_formula_unit": 44.6, "electronic_permittivity_tensor": [[4.62, 0, 0], [0, 4.62, 0], [0, 0, 4.9]], "born_charges_e": [{"site": "La", "mean": 4.27, "tensor": [[4.05, 0, 0], [0, 4.05, 0], [0, 0, 4.71]]}, {"site": "Ta1", "mean": 7.26, "tensor": [[6.27, 0, 0], [0, 6.27, 0], [0, 0, 9.25]]}, {"site": "Ta2", "mean": 7.19, "tensor": [[6.69, 0.2, -0.53], [0.21, 7.4, -0.29], [0.1, -0.49, 7.47]]}, {"site": "O1", "mean": -2.8, "tensor": [[-3.25, 0.14, 0], [-0.14, -3.25, 0], [0, 0, -1.89]]}, {"site": "O2", "mean": -2.78, "tensor": [[-3.52, -0.27, 0], [0.27, -3.52, 0], [0, 0, -1.32]]}, {"site": "O3", "mean": -2.85, "tensor": [[-1.12, -0.07, 0], [0, -1.28, 0], [0, 0, -6.16]]}, {"site": "O4", "mean": -2.98, "tensor": [[-1.31, -0.33, 0.89], [-0.27, -3.07, 0.85], [0.9, 1.13, -4.57]]}, {"site": "O5", "mean": -2.84, "tensor": [[-4.33, 1.31, -0.11], [1.45, -3.1, -0.03], [0.06, -0.11, -1.08]]}]}, "ground_state": {"method": "r²SCAN", "program": "dft", "energy_above_hull_meV_per_atom": 0, "magnetic_order": "none"}, "notes_on_the_results": {"notes": ["The remaining notes are on the crystal's structure and ground state.", "The ground state's band edges weren't searched for again with spin–orbit coupling, so its gap with that may be too wide."]}, "run_times": {"this_property": ["HSE06 single point (54 atoms, 9 k-points): 4.2 min on 16 vCPUs (Intel Xeon).", "HSE06 DFPT permittivity and Born charges with their ground state (54 atoms, 9 k-points): 8.6 min on 16 vCPUs (AMD EPYC).", "Together these used 3.4 vCPU-hours."]}}